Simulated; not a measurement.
{"series": "Permittivity and gap: a (hkl) superlattice of anatase TiO₂ and GeO₂, with 2 and 2 planes of cations in turn, stress-free", "what_changes": "the layers' plane", "about": "These values are gathered from the members' own records, and the series may have further members that aren't given here. A pair of members is compared in the methods that have both. The methods disagree on it if two put it in opposite orders, each by more than any stated margin, and it's otherwise too close to tell if one is within that margin. Signs are counted likewise. A percentage is null where the mean size is within the margin. Agreement between methods doesn't show that they're right.", "quantities": [{"quantity": "1000 over the static permittivity normal to the layers", "methods_and_checks": ["DFT in VASP at 0 K, in small ordered cells, from structures that the learned potential PET-MAD proposed. Each functional has its own relaxations. A ferroelectric cell's permittivity is that of one frozen domain. So a dopant or strain that makes it more polar can lower it here, and yet raise it at room temperature, by bringing the Curie point nearer. No such permittivity has a check against measurements. Of the checks against measurements that bear on such cells, r²SCAN+rVV10 passed 1 and missed 2, as the members' records say. None was of a superlattice."], "members": [{"member": "(001)", "r²SCAN+rVV10": 78.1, "PBEsol": 75.7, "LDA": 79.0}, {"member": "(100)", "r²SCAN+rVV10": 49.0, "PBEsol": 45.5, "LDA": 49.9}], "agreement": {"margin": 0.7, "all methods": {"on_each_member's_sign": {"agree": 2, "disagree": 0}, "on_each_pair's_order": {"agree": 1, "disagree": 0}}, "PBEsol against r²SCAN+rVV10": {"on_each_member's_sign": {"agree": 2, "disagree": 0}, "on_each_pair's_order": {"agree": 1, "disagree": 0}, "mean_difference": -2.95, "mean_absolute_difference_as_percent_of_the_mean_size": 4.6, "mean_absolute_difference_in_changes_between_members_as_percent_of_their_mean_size": 3.8}, "LDA against r²SCAN+rVV10": {"on_each_member's_sign": {"agree": 2, "disagree": 0}, "on_each_pair's_order": {"agree": 1, "disagree": 0}, "mean_difference": 0.9, "mean_absolute_difference_as_percent_of_the_mean_size": 1.4, "mean_absolute_difference_in_changes_between_members_as_percent_of_their_mean_size": 0.0}}}, {"quantity": "1000 over the mean static permittivity", "methods_and_checks": ["DFT in VASP at 0 K, in small ordered cells, from structures that the learned potential PET-MAD proposed. Each functional has its own relaxations. A ferroelectric cell's permittivity is that of one frozen domain. So a dopant or strain that makes it more polar can lower it here, and yet raise it at room temperature, by bringing the Curie point nearer. No such permittivity has a check against measurements. Of the checks against measurements that bear on such cells, r²SCAN+rVV10 passed 1 and missed 2, as the members' records say. None was of a superlattice."], "members": [{"member": "(001)", "r²SCAN+rVV10": 50.2, "PBEsol": 48.4, "LDA": 55.4}, {"member": "(100)", "r²SCAN+rVV10": 45.4, "PBEsol": 42.6, "LDA": 46.9}], "agreement": {"margin": 0.5, "all methods": {"on_each_member's_sign": {"agree": 2, "disagree": 0}, "on_each_pair's_order": {"agree": 1, "disagree": 0}}, "PBEsol against r²SCAN+rVV10": {"on_each_member's_sign": {"agree": 2, "disagree": 0}, "on_each_pair's_order": {"agree": 1, "disagree": 0}, "mean_difference": -2.3, "mean_absolute_difference_as_percent_of_the_mean_size": 4.8, "mean_absolute_difference_in_changes_between_members_as_percent_of_their_mean_size": 20.8}, "LDA against r²SCAN+rVV10": {"on_each_member's_sign": {"agree": 2, "disagree": 0}, "on_each_pair's_order": {"agree": 1, "disagree": 0}, "mean_difference": 3.35, "mean_absolute_difference_as_percent_of_the_mean_size": 7.0, "mean_absolute_difference_in_changes_between_members_as_percent_of_their_mean_size": 77.1}}}, {"quantity": "the permittivity between fields of ±1 MV/cm normal to the layers", "methods_and_checks": ["DFT in VASP at 0 K, in small ordered cells, from structures that the learned potential PET-MAD proposed. Each functional has its own relaxations. Of the checks against measurements that bear on such cells, r²SCAN+rVV10 passed none and missed 1, as the members' records say. None was of a superlattice."], "members": [{"member": "(001)", "r²SCAN+rVV10": 12.8, "PBEsol": 13.2, "LDA": 12.7}, {"member": "(100)", "r²SCAN+rVV10": 20.3, "PBEsol": 22.0, "LDA": 20.1}], "agreement": {"margin": 0.6, "all methods": {"on_each_member's_sign": {"agree": 2, "disagree": 0}, "on_each_pair's_order": {"agree": 1, "disagree": 0}}, "PBEsol against r²SCAN+rVV10": {"on_each_member's_sign": {"agree": 2, "disagree": 0}, "on_each_pair's_order": {"agree": 1, "disagree": 0}, "mean_difference": 1.05, "mean_absolute_difference_as_percent_of_the_mean_size": 6.3, "mean_absolute_difference_in_changes_between_members_as_percent_of_their_mean_size": 17.3}, "LDA against r²SCAN+rVV10": {"on_each_member's_sign": {"agree": 2, "disagree": 0}, "on_each_pair's_order": {"agree": 1, "disagree": 0}, "mean_difference": -0.15, "mean_absolute_difference_as_percent_of_the_mean_size": 0.9, "mean_absolute_difference_in_changes_between_members_as_percent_of_their_mean_size": 1.3}}}, {"quantity": "the gap, in eV", "methods_and_checks": ["DFT in VASP at 0 K, in small ordered cells, from structures that the learned potential PET-MAD proposed. Each functional has its own relaxations, but for the hybrids and any G₀W₀, which are on the r²SCAN+rVV10 structures. Of the checks against measurements that bear on such cells, HSE06 passed 1 and missed none, as the members' records say. None was of a superlattice."], "members": [{"member": "(001)", "r²SCAN+rVV10": 2.52, "PBEsol": 2.2, "LDA": 2.33, "HSE06": 3.79, "dielectric-dependent hybrid": 3.93}, {"member": "(100)", "r²SCAN+rVV10": 3.21, "PBEsol": 2.76, "LDA": 2.81, "HSE06": 4.39, "dielectric-dependent hybrid": 4.55}], "agreement": {"margin": 0.02, "all methods": {"on_each_member's_sign": {"agree": 2, "disagree": 0}, "on_each_pair's_order": {"agree": 1, "disagree": 0}}, "PBEsol against r²SCAN+rVV10": {"on_each_member's_sign": {"agree": 2, "disagree": 0}, "on_each_pair's_order": {"agree": 1, "disagree": 0}, "mean_difference": -0.385, "mean_absolute_difference_as_percent_of_the_mean_size": 13.4, "mean_absolute_difference_in_changes_between_members_as_percent_of_their_mean_size": 18.8}, "LDA against r²SCAN+rVV10": {"on_each_member's_sign": {"agree": 2, "disagree": 0}, "on_each_pair's_order": {"agree": 1, "disagree": 0}, "mean_difference": -0.295, "mean_absolute_difference_as_percent_of_the_mean_size": 10.3, "mean_absolute_difference_in_changes_between_members_as_percent_of_their_mean_size": 30.4}, "HSE06 against r²SCAN+rVV10": {"on_each_member's_sign": {"agree": 2, "disagree": 0}, "on_each_pair's_order": {"agree": 1, "disagree": 0}, "mean_difference": 1.22, "mean_absolute_difference_as_percent_of_the_mean_size": 42.8, "mean_absolute_difference_in_changes_between_members_as_percent_of_their_mean_size": 13.0}, "dielectric-dependent hybrid against r²SCAN+rVV10": {"on_each_member's_sign": {"agree": 2, "disagree": 0}, "on_each_pair's_order": {"agree": 1, "disagree": 0}, "mean_difference": 1.38, "mean_absolute_difference_as_percent_of_the_mean_size": 48.0, "mean_absolute_difference_in_changes_between_members_as_percent_of_their_mean_size": 10.1}}}]}